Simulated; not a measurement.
{"formula": "CuPu3S6", "space_group": "Cmc2_1", "property": "magnetic ground state among collinear orders", "method": {"name": "r²SCAN", "program": "dft", "known_error": "On compounds of Ce, Yb and the actinides in our tests, it told rightly whether a magnet has a net moment or is an antiferromagnet in 29 of 41, and gave moments to 30 of 43 that have no magnetic order."}, "notes": ["The moments are spins alone, and a site's is that within a sphere whose radius is about 0.4 of its atom's shortest bond.", "A label such as Pu1 counts that element's sites, in the structure's order.", "The values with spin–orbit coupling rest on a further run, with no atom moved and the spins started along c. All the others leave it out. A small change in an actinide's spin doesn't show that the coupling matters little.", "The polarisation is averaged over about 0.1 eV.", "A partly filled 5f shell has several states in r²SCAN, and a calculation can end in one that is up to 0.1 eV per atom above the lowest, with another gap and another ranking of the magnetic orders.", "The moments on plutonium are the spins alone, without the orbital moment, which opposes the spin and is usually as large or larger. The real moments on plutonium, and their order, may be quite different, or they may vanish. With five 5f electrons plutonium's real moment is about 1 μB at most, and with six it is zero, so a larger spin here doesn't mean a larger real moment.", "r²SCAN can give a metal moments that are too large, or that the real one lacks, and can choose the wrong order."], "caution": "Some of these results are doubtful; see the notes after them.", "structure": {"cell": {"a": 10.667, "b": 13.22, "c": 6.38}, "sites": [["Cu", "4a", 0, 0.1942, 0], ["Pu", "4a", 0, 0.3878, 0.3634], ["Pu", "8b", 0.1776, 0.1051, 0.4371], ["S", "4a", 0, 0.034, 0.1401], ["S", "4a", 0, 0.221, 0.642], ["S", "8b", 0.1615, 0.4762, 0.6513], ["S", "8b", 0.1691, 0.2685, 0.1645]], "relaxed_in": "r²SCAN", "starting_structure": "a calculated one from the Alexandria database"}, "values": {"magnetic_order": "ferromagnetic", "kind_of_order_is_decided_in_this_method": false, "net_moment_μB_per_formula_unit": 13.0, "magnetisation_T": 0.67, "site_moments_μB": {"Cu": -0.15, "Pu1": 4.26, "Pu2": 4.35, "S1": -0.11, "S2": -0.11, "S3": -0.12, "S4": -0.11}, "spin_polarisation_at_fermi_level_percent": 100, "whole_band_gap_of_the_insulating_spin_eV": 2.16, "with_spin_orbit": {"sizes_of_spin_moments_μB": {"Cu": 0.13, "Pu": 4.11}, "net_spin_moment_μB_per_formula_unit": 12.55}, "without_it_on_the_same_k_points": {"sizes_of_spin_moments_μB": {"Cu": 0.15, "Pu": 4.32}, "net_spin_moment_μB_per_formula_unit": 13.0}, "list_of_orders": [{"order": "parallel spins", "energy_meV_per_magnetic_atom": 0}, {"order": "spins opposed in none of the Pu2–Pu2 pairs at 3.85 Å, none at 4.22 Å, all of the Pu1–Pu2 pairs at 4.24 Å, none at 5.01 Å, all of the Pu2–Pu2 pairs at 5.20 Å and none at 5.71 Å", "energy_meV_per_magnetic_atom": 14.1}, {"order": "spins opposed in none of the Pu2–Pu2 pairs at 3.85 Å, all at 4.22 Å, none of the Pu1–Pu2 pairs at 4.24 Å, none at 5.01 Å, none of the Pu2–Pu2 pairs at 5.20 Å and all at 5.71 Å", "energy_meV_per_magnetic_atom": 37}, {"order": "spins opposed in all of the Pu2–Pu2 pairs at 3.85 Å, none at 4.22 Å, half of the Pu1–Pu2 pairs at 4.24 Å, half at 5.01 Å, all of the Pu2–Pu2 pairs at 5.20 Å and all at 5.71 Å", "energy_meV_per_magnetic_atom": 41}]}, "ground_state": {"method": "r²SCAN", "program": "dft", "energy_above_hull_meV_per_atom": 7}, "notes_on_the_results": {"notes": ["By their coarse meshes of k-points, the list's energies can be several meV off.", "The search of magnetic orders also led to another form, with space group Cmc2_1 and 22.50 Å³ per atom, which is 5 meV per atom lower. That form is ferromagnetic, with moments of up to 4.37 μB within atomic spheres.", "The magnetic order is undecided, since the lowest states are too close to rank with confidence. One of them has opposed spins and no net moment, and the values are for another. The pairs that S bridges at over 140° are Pu–S–Pu at 5.22 Å (142°) and 5.68 Å (159°), all parallel.", "This is the lowest state, but for one that is told of below, found from 11 collinear starts. The list's distances and energies, per Pu, are from rougher runs with fewer k-points, on the structure relaxed from parallel spins. With the two compared states relaxed and with the full k-points, the best other state (spins opposed in none of the Pu2–Pu2 pairs at 3.85 Å, all at 4.22 Å, none of Pu1–Pu2 at 4.24 Å, none at 5.01 Å, none of Pu2–Pu2 at 5.20 Å and all at 5.71 Å) lies 1.2 meV per Pu higher. The gap depends on the order: in r²SCAN and on the same k-points, another state, with opposed spins and no net moment, has a gap of 0.22 eV. The list leaves out further states, from +41 up.", "The best other state, which lay at +37 meV per Pu in the rougher runs, has relaxed into a structure that differs from the ground state's by a strain of up to 0.7% and shifts of up to 0.10 Å. A start with parallel spins that is relaxed from there ends in another form, 5 meV per atom below the one whose results are given here. So the difference between the orders holds a change of structure, and isn't only a coupling of the spins.", "It is a half-metal, with its gap in the minority spin. r²SCAN puts the filled 5f levels of plutonium too high and the empty ones too low, which can close a gap, and then makes its magnetic order and spin polarisation unreliable.", "Spin–orbit coupling takes the ground state's density of states at the Fermi level from 0.84 to 1.00 per eV per atom. So large a change may come from a sharp peak, and is then unreliable."]}}